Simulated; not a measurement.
{"formula": "La3GaCrS7", "space_group": "P6_3", "property": "band gap and magnetic moments under pressure", "method": {"name": "r²SCAN, from cells of slightly less and more volume with the shape and atoms relaxed, at 0 K", "program": "dft", "known_error": "In our tests of r²SCAN on nine mostly stiff crystals without moments, the gap's dE/d ln V was on average 1.0 eV from the measured one and its dE/dP 7 meV per GPa, though a soft crystal's error per GPa can be many times that, and those tests say nothing of a magnet's slopes."}, "notes": ["The remaining notes are on the crystal's structure and ground state.", "r²SCAN can choose the wrong magnetic order, or give one to a crystal that really has none."], "caution": "Some of these results are doubtful; see the notes after them.", "values": {"gap_slope_with_pressure_meV_per_GPa": 12.0, "gap_slope_with_log_volume_eV": -0.72, "least_direct_gap_slope_with_log_volume_eV": -0.8, "log_moment_slope_with_log_volume": 0.11, "hydrostatic_bulk_modulus_GPa": 60.2}, "structure": {"cell": {"a": 10.251, "c": 6.046}, "sites": [["La", "6c", 0.1391, 0.3739, 0], ["Ga", "2b", "1/3", "2/3", 0.4188], ["Cr", "2a", 0, 0, 0.2884], ["S", "2b", "1/3", "2/3", 0.7878], ["S", "6c", 0.0858, 0.228, 0.539], ["S", "6c", 0.1, 0.5825, 0.2719]], "relaxed_in": "r²SCAN", "starting_structure": "a guess, made by putting other elements into another crystal's structure, and relaxing or resizing it with learned potentials"}, "ground_state": {"method": "r²SCAN", "program": "dft", "energy_above_hull_meV_per_atom": 0, "band_gap_eV": 0.36, "magnetic_order": "antiferromagnetic"}, "notes_on_the_results": {"notes": ["With 1% less and more volume (steps of 0.01 in ln V), and the shape and atoms relaxed, in the same magnetic order, the pressure changes by +0.62 and −0.58 GPa, which is a bulk modulus of 60.2 GPa. Each 1% of volume changes a by 0.23% and c by 0.54%.", "The r²SCAN gap changes by +7 meV when squeezed and by −7 meV when stretched, so dE/d ln V is −0.72 eV and dE/dP is 12.0 meV per GPa.", "The least direct gap changes by +8 meV when squeezed and by −8 meV when stretched, so its dE/d ln V is −0.80 eV and its dE/dP is 13.2 meV per GPa.", "The integral of the spin density's size, which is 0.34 μB per atom, changes by −0.12% when squeezed and by +0.10% when stretched, so d ln m/d ln V is 0.11.", "Its elastic constants didn't settle whether the structure is mechanically stable, and these results are for it with its symmetry kept.", "A slope of under 1 eV in the volume is within the method's error, so even its sign is unsure.", "The remaining notes are on the crystal's structure and ground state.", "In its magnetic order, a distortion shifts atoms by up to 0.01 Å, which is averaged out in the structure that is given.", "Without a U, the gap in r²SCAN of a compound with moments on an open d shell can be several times too narrow."]}, "run_times": {"this_property": ["r²SCAN relaxation in a fixed cell, 7 runs (48 atoms, 36 k-points, spin-polarised): from 42 s (1 step) to 2.0 min (5 steps) on 16 vCPUs (AMD EPYC), summing to 9.3 min.", "r²SCAN single point with band energies, 3 runs (48 atoms, 36 k-points, bands at 16 k-points, spin-polarised): 92 s to 1.8 min each on 16 vCPUs (AMD EPYC), summing to 4.9 min.", "Together these used 3.8 vCPU-hours."]}}